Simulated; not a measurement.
{"formula": "FrRb2Ag3As2", "space_group": "R-3m", "property": "spin–orbit splittings at the band edges", "method": {"name": "r²SCAN with spin–orbit coupling", "program": "dft", "known_error": "In our tests on 11 semiconductors with no atom heavier than tellurium, r²SCAN's split-off energies were typically 5% under the measured ones (in Carrier and Wei, arXiv:cond-mat/0403409), while its gaps are usually too narrow, and its spin splittings have had only one test against measurement (Sakano et al., arXiv:1205.3005)."}, "notes": ["The bands, and so the gap, were made self-consistent with spin–orbit coupling, with no atom moved.", "The crystal has an inversion, which with time reversal keeps every level twofold, so no band's spins are split.", "Coordinates of k are in the reciprocal axes of the conventional cell.", "The remaining notes are on the crystal's structure and ground state.", "Nearly all the compounds of Fr from which the hull is built are copies of like elements' compounds, so a missing competing phase is likelier than usual.", "The gap in r²SCAN+rVV10 is typically 20 to 30% too narrow, by our tests."], "values": {"r²SCAN_gap_without_the_coupling_eV": 1.48, "r²SCAN_gap_with_the_coupling_eV": 1.39, "valence_top_at": "zone-boundary point k = (0, 0, 1.5)", "conduction_bottom_at": "zone-boundary point k = (0, 0, 1.5)", "valence_spin_splitting_meV": 0, "valence_spin_splitting_coefficient_α_eV_Å": 0, "conduction_spin_splitting_meV": 0, "conduction_spin_splitting_coefficient_α_eV_Å": 0}, "structure": {"cell": {"a": 6.183, "c": 21.893}, "sites": [["Fr", "3a", 0, 0, 0], ["Rb", "6c", 0, 0, 0.4097], ["Ag", "9d", 0.5, 0, 0.5], ["As", "6c", 0, 0, 0.2495]], "relaxed_in": "r²SCAN+rVV10", "starting_structure": "a guess, made by putting other elements into another crystal's structure, with its cell estimated from like compounds, by learned potentials and a fit to DFT's volumes"}, "ground_state": {"method": "r²SCAN+rVV10", "program": "dft", "energy_above_hull_meV_per_atom": 0, "magnetic_order": "none"}, "notes_on_the_results": {"notes": ["Without the coupling, neither edge is a threefold level that lies clear of the other bands, so no split-off energy is given."]}, "run_times": {"this_property": ["r²SCAN single point, 2 runs (8 atoms): 8 s (50 k-points) and 14 s (196 k-points) on 4 vCPUs (AMD EPYC).", "r²SCAN single point with band energies, 2 runs (8 atoms, 50 k-points): 9 s (bands at 18 k-points) and 15 s (bands at 48 k-points) on 4 vCPUs.", "r²SCAN+SOC single point with band energies (8 atoms, 50 k-points, with a search for the band edges over many further k-points): 77 s on 16 vCPUs (AMD EPYC).", "Together these used 24 vCPU-minutes."]}}